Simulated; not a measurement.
{"formula": "CsAg3Se2", "space_group": "C2/m", "property": "dielectric response", "method": {"name": "r²SCAN perturbation theory for the field, and r²SCAN+rVV10 finite displacements for the vibrations, at 0 K", "program": "dft", "known_error": "In our tests against measurements, in r²SCAN, electronic permittivities over 5, in transition metals' compounds, were typically 16% too high (12 crystals)."}, "notes": ["In our tests on crystals that have gaps under 1.5 eV and no Pb or Bi, the electronic permittivity was up to 40% off.", "The indices and the reflectance, at normal incidence, hold well below the gap and above the vibrations, and the polarisability is by Clausius and Mossotti's relation. A single permittivity is a mean over directions, and the single index and the reflectance follow from the mean electronic permittivity. The principal indices are listed lowest first, and the birefringence is their spread.", "Tensors have x along a and y in the plane of a and b, and a Born tensor is that of the atom at its site's listed position, with a row for each direction of the field. An element's sites are numbered in the structure's order.", "The listed frequencies are harmonic, at Γ and transverse, with each degenerate set given once. Stability away from Γ wasn't calculated.", "The remaining notes are on the crystal's structure and ground state.", "r²SCAN+rVV10 puts Cu's and Ag's filled d levels too high, so such a compound's gap is typically 0.6 to 1.1 eV too narrow, and can close."], "caution": "Some of these results are doubtful; see the notes after them.", "structure": {"cell": {"a": 16.583, "b": 4.377, "c": 9.137, "beta": 112.23}, "sites": [["Cs", "4i", 0.138, 0, 0.0459], ["Ag", "4i", 0.0573, 0, 0.4051], ["Ag", "4i", 0.3112, 0, 0.5573], ["Ag", "4i", 0.4128, 0, 0.3638], ["Se", "4i", 0.1948, 0, 0.6879], ["Se", "4i", 0.4767, 0, 0.776]], "relaxed_in": "r²SCAN+rVV10", "starting_structure": "a measured one from the Crystallography Open Database"}, "values": {"static_permittivity": null, "electronic_permittivity": 7.36, "ionic_permittivity": null, "refractive_index": 2.71, "principal_refractive_indices": [2.514, 2.776, 2.839], "birefringence": 0.325, "reflectance_below_the_gap": 0.213, "electronic_polarisability_Å3_per_formula_unit": 24.9, "static_permittivity_tensor": null, "electronic_permittivity_tensor": [[7.7, 0, -0.08], [0, 8.06, 0], [-0.08, 0, 6.32]], "born_charges_e": [{"site": "Cs", "mean": 1.48, "tensor": [[1.21, 0, 0], [0, 1.16, 0], [0.05, 0, 2.07]]}, {"site": "Ag1", "mean": 0.98, "tensor": [[0.66, 0, 0.49], [0, 1.55, 0], [0.22, 0, 0.73]]}, {"site": "Ag2", "mean": 1.07, "tensor": [[1.47, 0, -0.18], [0, 1.05, 0], [0.08, 0, 0.67]]}, {"site": "Ag3", "mean": 1.04, "tensor": [[1.22, 0, -0.25], [0, 1.47, 0], [-0.25, 0, 0.42]]}, {"site": "Se1", "mean": -2.4, "tensor": [[-2.32, 0, -0.03], [0, -2.97, 0], [-0.16, 0, -1.91]]}, {"site": "Se2", "mean": -2.16, "tensor": [[-2.24, 0, -0.04], [0, -2.27, 0], [0.07, 0, -1.99]]}], "infrared_active_frequencies_cm-1": [15, 40, 47, 53, 58, 64, 74, 79, 91, 96, 137, 148, 151, 158, 175], "permittivity_that_each_adds": null, "other_optical_frequencies_cm-1": [33, 41, 48, 51, 56, 59, 65, 74, 78, 85, 86, 98, 111, 142, 143, 154, 170, 173], "highest_polar_longitudinal_frequency_cm-1": 178}, "ground_state": {"method": "r²SCAN+rVV10", "program": "dft", "energy_above_hull_meV_per_atom": 0, "magnetic_order": "none"}, "notes_on_the_results": {"notes": ["The least direct gap is only 0.49 eV in r²SCAN+rVV10, whose gaps are usually too narrow, so the electronic permittivity and the figures that grow with it may be too large. In our tests r²SCAN's ε∞ was 7% above measurement in GaAs, but 29% in Cu₂O, whose band edge has d states.", "The static permittivity is too unsure to count as a result. A polar vibration, at 15 cm⁻¹, is too near zero to tell whether the crystal would distort, since for such a vibration a real frequency under 20 cm⁻¹ can't be told from an imaginary one. As calculated, the static permittivity would be 58.6 along b, and from 10.6 to 12.0 in the plane of a and c, with a mean of 27.1. The polar vibrations' mean frequency, weighted by what each adds and taken over inverse squares, is only roughly 17 cm⁻¹.", "The lowest optical vibration's kinetic energy is 81% Ag and 17% Se, and the highest one's 56% Se and 44% Ag.", "The structure's symmetry forbids piezoelectricity."]}, "run_times": {"this_property": ["r²SCAN+rVV10 finite-difference Γ-point phonons with their ground state, 2 runs (12 atoms): 2.9 min (144 k-points) and 8.9 min (525 k-points) on 16 vCPUs (AMD EPYC).", "r²SCAN DFPT permittivity and Born charges with their ground state (12 atoms, 144 k-points, further k-points of its own for the field's response): 11 s on one H100 GPU.", "Together these used 3.2 vCPU-hours and 11 s of an H100."]}}